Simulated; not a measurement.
{"formula": "SrRhSbO6", "space_group": "P312", "property": "altermagnetism and spin splitting", "method": {"name": "r²SCAN", "program": "dft", "known_error": "Its classing of a given order agreed with a second analysis for all 137 antiferromagnets in our tests, so it is as sure as the calculated order and structure."}, "notes": ["The values leave out spin–orbit coupling.", "The remaining notes are on the crystal's structure and ground state.", "The ground state's two gaps alone don't show whether spin–orbit coupling has inverted the bands.", "The magnetic orders were compared without spin–orbit coupling, which is strong on Rh, and can change which is lowest.", "r²SCAN can choose the wrong magnetic order, or give one to a crystal that really has none."], "caution": "The crystal's structure or ground state is in some doubt; see the notes after the results.", "structure": {"cell": {"a": 5.234, "c": 5.391}, "sites": [["Sr", "1a", 0, 0, 0], ["Rh", "1d", "1/3", "2/3", 0.5], ["Sb", "1f", "2/3", "1/3", 0.5], ["O", "6l", 0.0049, 0.3805, 0.2962]], "relaxed_in": "r²SCAN", "starting_structure": "a calculated one from the Alexandria database"}, "values": {"is_altermagnet": false, "largest_spin_moment_within_a_sphere_μB": 0.91}, "ground_state": {"method": "r²SCAN", "program": "dft", "energy_above_hull_meV_per_atom": 82, "magnetic_order": "antiferromagnetic"}, "notes_on_the_results": {"notes": ["In the calculated order, spins are parallel out to 5.23 Å, and opposed in all of the Rh–Rh pairs at 5.39 Å and in all at 7.51 Å. The real crystal's pattern can be another.", "It isn't an altermagnet, since a translation takes one spin's atoms to the other's, which makes the two spins' bands the same at every k-point. None of the orders that were searched is one.", "The remaining notes are on the crystal's structure and ground state.", "Without a U, the gap in r²SCAN of a compound with moments on an open d shell can be several times too narrow."]}}